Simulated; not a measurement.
{"formula": "CuHg(SeO3)2", "space_group": "P2_1/c", "property": "magnetic ground state among collinear orders", "method": {"name": "r²SCAN+U (U = 3 eV on Cu)", "program": "dft", "known_error": "It can choose the wrong order, or give one to a crystal that really has none, and on three antiferromagnets of divalent Cu in our tests, r²SCAN with a U made the strongest coupling 1.3 to 1.9 times the measured one. Its competing phases and elements may have used any of our builds. Put on one zero, their energies agreed within 0.13 meV per atom in nine of ten, but about one magnetic run in fifty ended in another state."}, "notes": ["The moments are spins alone, and a site's is that within a sphere whose radius is about 0.4 of its atom's shortest bond.", "A label such as O1 counts that element's sites, in the structure's order.", "The values with spin–orbit coupling rest on a further run, with no atom moved and the spins started along c. All the others leave it out.", "In our tests on ten oxides and oxychlorides of divalent Cu, the gap in r²SCAN with a U missed measured ones by 0.4 eV on average, and was from 1.0 too narrow to 0.4 too wide."], "caution": "Some of these results are doubtful; see the notes after them.", "values": {"magnetic_order": "antiferromagnetic", "kind_of_order_is_decided_in_this_method": true, "net_moment_μB_per_formula_unit": 0.0, "site_moments_μB": {"Cu": [0.71, -0.71], "O1": [0.06, -0.06], "O3": [0.06, -0.06], "O4": [0.05, -0.05], "O5": [0.06, -0.06]}, "with_spin_orbit": {"sizes_of_spin_moments_μB": {"Cu": 0.71}}, "without_it_on_the_same_k_points": {"sizes_of_spin_moments_μB": {"Cu": 0.71}}, "list_of_orders": [{"order": "the ground state's order (spins opposed in none of the Cu–Cu pairs at 3.30 Å, all at 5.10 Å and none at 5.13 Å)", "energy_meV_per_magnetic_atom": -1.2}, {"order": "spins opposed in all of the Cu–Cu pairs at 3.30 Å, all at 5.10 Å and none at 5.13 Å", "energy_meV_per_magnetic_atom": -0.7}, {"order": "spins opposed in none of the Cu–Cu pairs at 3.30 Å, all at 5.10 Å and half at 5.13 Å", "energy_meV_per_magnetic_atom": -0.1}, {"order": "parallel spins", "energy_meV_per_magnetic_atom": 0}]}, "structure": {"cell": {"a": 7.588, "b": 10.456, "c": 7.494, "beta": 94.76}, "sites": [["Cu", "4e", 0.1825, 0.0825, 0.4784], ["Hg", "4e", 0.24, 0.0574, 0.0105], ["Se", "4e", 0.0674, 0.7187, 0.7458], ["Se", "4e", 0.4498, 0.6053, 0.1883], ["O", "4e", 0.0386, 0.6201, 0.9218], ["O", "4e", 0.0463, 0.6134, 0.5692], ["O", "4e", 0.1352, 0.2093, 0.284], ["O", "4e", 0.2906, 0.0107, 0.7042], ["O", "4e", 0.3672, 0.0131, 0.3415], ["O", "4e", 0.493, 0.6369, 0.4105]], "relaxed_in": "r²SCAN+U (U = 3 eV on Cu)", "starting_structure": "a measured one from the Crystallography Open Database"}, "ground_state": {"method": "r²SCAN+U", "program": "dft", "energy_above_hull_meV_per_atom": 0}, "notes_on_the_results": {"notes": ["By their coarse meshes of k-points, the list's energies can be several meV off.", "Spins are parallel out to 3.30 Å, and opposed in all of the Cu–Cu pairs at 5.10 Å and in none at 5.13 Å. The spins form (100) layers 2.8 to 4.8 Å apart, two up and two down.", "This is the lowest state found from 14 collinear starts. The list's distances and energies, per Cu, are from rougher runs with fewer k-points, on the structure relaxed from parallel spins. With the full k-points, and relaxed only where that promised a gain, this state lies 1.2 meV per Cu below parallel spins. Relaxing this order promised next to no gain, so its structure is the one to which the parallel start relaxed. The list leaves out further states, from +0.1 up.", "The electrons with a U may settle in several states, and this is the lowest that a search found in this cell."]}}